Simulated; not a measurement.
{"formula": "Bi2MgS4", "space_group": "R-3m", "property": "effective masses", "method": {"name": "r²SCAN+rVV10 without spin–orbit coupling or phonons, as the bare bands' conductivity masses, averaged over each edge's carriers at 300 K", "program": "The DFT code and BoltzTraP2 26.3.1", "known_error": "Without spin–orbit coupling, masses in compounds of Tl, Pb, Bi, Po or At can be far off, and in our tests on two lead chalcogenides were about four times the measured ones or more."}, "notes": ["A carrier's mass is the harmonic mean over directions.", "The distance to the next band is the least at one k-point, among the states within 0.1 eV of the edge.", "Spin–orbit coupling on its heavy atoms can change the masses markedly.", "The remaining notes are on the crystal's structure and ground state.", "Without spin–orbit coupling, the gap in r²SCAN+rVV10 of a compound of Pb, Bi or Po can be far wider than the real one, as it is in PbTe and Bi₂Te₃.", "With spin–orbit coupling a gap in r²SCAN+rVV10 is usually too narrow, so it needn't be nearer the real one than the gap without."], "caution": "The crystal's structure or ground state is in some doubt; see the notes after the results.", "structure": {"cell": {"a": 3.925, "c": 37.413}, "sites": [["Mg", "3a", 0, 0, 0], ["Bi", "6c", 0, 0, 0.4225], ["S", "6c", 0, 0, 0.1285], ["S", "6c", 0, 0, 0.2963]], "relaxed_in": "r²SCAN+rVV10", "starting_structure": "a guess, made by putting other elements into a structure that a learned potential had relaxed, and scaling its cell"}, "values": {"electron_mass_mₑ": 0.3, "electron_masses_by_direction_mₑ": {"in the ab plane": 0.2, "along c": 23}, "electron_density_of_states_mass_mₑ": 0.59, "effective_density_of_conduction_states_at_300_K_per_cm3": 1.1e+19, "conduction_bottom_at": "Γ", "distance_to_the_next_conduction_band_eV": 0.39, "hole_mass_mₑ": 0.91, "hole_masses_by_direction_mₑ": {"in the ab plane": 1.1, "along c": 0.65}, "hole_density_of_states_mass_mₑ": 1.0, "effective_density_of_valence_states_at_300_K_per_cm3": 2.5e+19, "valence_top_at": "Γ", "distance_to_the_next_valence_band_eV": 0.7}, "ground_state": {"method": "r²SCAN+rVV10", "program": "dft", "energy_above_hull_meV_per_atom": 48, "magnetic_order": "none"}, "notes_on_the_results": {"notes": ["The remaining notes are on the crystal's structure and ground state.", "Another structure of this formula, one from OQMD in space group C2/m, lies 48 meV per atom below the crystal."]}, "run_times": {"this_property": ["r²SCAN+rVV10 single point with band energies, 3 runs (7 atoms, 64 k-points): from 9 s (bands at 48 k-points) to 11 s (bands at 64 k-points) on 4 vCPUs (AMD EPYC), summing to 29 s.", "r²SCAN+rVV10 single point with band energies, 3 runs (7 atoms, 64 k-points): from 6 s (bands at 157 k-points) to 9 s (bands at 320 k-points) on 16 vCPUs (AMD EPYC), summing to 24 s.", "BoltzTraP2, band interpolation and Boltzmann transport (7 atoms, 4 bands, 345 irreducible k-points): 16 s on 4 vCPUs (AMD EPYC).", "Together these used 9.4 vCPU-minutes."]}}